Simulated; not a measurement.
{"formula": "C6H5K2NaO7", "space_group": "P-1", "property": "point defect", "of": {"defect": "N on O's site", "site": ["O", "2i", 0.4071, 0.0912, 0.2023]}, "method": {"name": "DD-RSH-CAM supercell at one k-point, with the atoms held where r²SCAN+rVV10 left them after a search in PBEsol, and corrected for its size", "program": "VASP 6.6.1, with our DFT code for the band gap and the permittivities, and pydefect 0.10.1 for the correction", "known_error": "Four deep acceptors' levels were 0.4 to 1.2 eV deeper than measured."}, "notes": ["Only the nearest neighbours are listed, so longer bonds may be left out.", "In our tests on nine oxides of Zn, Cd or main-group metals, DD-RSH-CAM's gap was always wider than the measured one, by 0.7 eV on average. So this gap may be too wide, and levels may lie nearer one edge or both than is given.", "The remaining notes are on the crystal's structure and ground state.", "The gap in r²SCAN+rVV10 is typically 20 to 30% too narrow, by our tests."], "caution": "Some of these results are doubtful; see the notes after them.", "structure": {"cell": {"a": 5.444, "b": 7.608, "c": 11.073, "alpha": 82.37, "beta": 88.73, "gamma": 83.83}, "sites": [["K", "2i", 0.2363, 0.4572, 0.1369], ["K", "2i", 0.2511, 0.635, 0.4129], ["Na", "2i", 0.2481, 0.1289, 0.4038], ["H", "2i", 0.0084, 0.8225, 0.8172], ["H", "2i", 0.0419, 0.1187, 0.8671], ["H", "2i", 0.2643, 0.0016, 0.9697], ["H", "2i", 0.2761, 0.7025, 0.8853], ["H", "2i", 0.3482, -0.0253, 0.192], ["C", "2i", 0.2041, 0.7845, 0.8023], ["C", "2i", 0.2392, 0.0775, 0.8785], ["C", "2i", 0.2374, 0.6733, 0.6962], ["C", "2i", 0.2709, 0.0563, 0.656], ["C", "2i", 0.3333, 0.9546, 0.7839], ["C", "2i", 0.3759, 0.2429, 0.8767], ["O", "2i", 0.0493, 0.0673, 0.6227], ["O", "2i", 0.0462, 0.6206, 0.6553], ["O", "2i", 0.2623, 0.3783, 0.9138], ["O", "2i", 0.3999, 0.7667, 0.1588], ["O", "2i", 0.4071, 0.0912, 0.2023], ["O", "2i", 0.4415, 0.1222, 0.5933], ["O", "2i", 0.452, 0.6426, 0.654]], "relaxed_in": "r²SCAN+rVV10", "starting_structure": "a measured one from the Crystallography Open Database"}, "values": {"host_band_gap_eV": 9.31, "stable_charges": [1, 0, -1], "transition_levels": [{"charges": "+1/0", "above_valence_band_eV": 3.99, "below_conduction_band_eV": 5.31}, {"charges": "0/-1", "above_valence_band_eV": 5.76, "below_conduction_band_eV": 3.54}]}, "ground_state": {"method": "r²SCAN+rVV10", "program": "our DFT code", "energy_above_hull_meV_per_atom": 104, "magnetic_order": "none"}, "notes_on_the_results": {"notes": ["Charges from +1 to −1 were calculated, in a supercell of 126 atoms whose images lie 9.8 Å apart. There, at one mean-value k-point, away from Γ, VASP relaxed eleven defect structures with PBEsol, and then, with r²SCAN+rVV10, the best at each charge that the defect held. A relaxation stops, often at its first step in the second functional, once it is predicted to gain under 4 meV more in the first or 8 meV in the second, and that gain is counted. One that runs out of steps may have up to 50 meV left. The size correction (after Kumagai and Oba) uses a static permittivity of 4.3 to 5.7 by axis. Of three sites it is on the one that is lowest at a charge of −1, by 0.46 and 0.64 eV in PBEsol. Its other charges were started only there, and on another site its levels may differ. Of the seven sites that O has, only three were calculated.", "VASP then ran DD-RSH-CAM on three of the defect's structures and on the perfect cell, with the atoms held. Those are the states that were stable in r²SCAN or might become so, and the hybrid hasn't tested any other charge. The valence-band top is the perfect cell's highest level, moved by r²SCAN's step from its k-point to the true top, and the gap of 9.3 eV is DD-RSH-CAM's by our DFT code. DD-RSH-CAM's share of exact exchange falls from 100% at short range to 42% at long range, which is the inverse of the crystal's electronic permittivity, and is half way between at 0.3 Å.", "As the Fermi level rises through the gap, the defect's charge goes from +1 to 0, then −1. (+1/0) lies 3.99 eV above the valence-band top and 5.31 eV below the conduction-band bottom. (0/−1) lies 5.76 eV above the valence-band top and 3.54 eV below the conduction-band bottom.", "Counting from the valence-band top, the study from r²SCAN+rVV10's energies, in HSE06's gap of 6.2 eV, has (+1/0) at 2.35 eV; (0/−1) at 3.62 eV. That puts (+1/0) 3.89 eV and (0/−1) 2.62 eV below HSE06's conduction-band bottom.", "At a charge of −1, it has 1 H at 1.02 Å, where O had 1 H at 0.99 Å. At a charge of 0, with one unpaired electron and 79% of the atoms' spin on one N, it has 1 H at 1.03 Å, where O had 1 H at 0.99 Å. At a charge of +1, it has 1 H at 1.03 Å, where O had 1 H at 0.99 Å, and 2 C atoms have moved 0.6 to 0.7 Å off their sites.", "At a charge of +1, DD-RSH-CAM leaves a force of 1.4 eV/Å, net of any in the perfect cell, on an atom, so that state might gain up to some tenths of an eV by relaxing."]}, "run_times": {"this_property": ["Our DFT code, r²SCAN DFPT permittivity and Born charges with their ground state (42 atoms, 24 k-points, further k-points of its own for the field's response): 25 s on 16 vCPUs (Intel Xeon).", "Our DFT code, RPA@r²SCAN dielectric matrix at one q-point with its ground state (42 atoms, 2 k-points, 1,885 empty bands, 150 eV screening cutoff): 2.2 min on 16 vCPUs (Intel Xeon).", "Our DFT code, DD-RSH-CAM single point (42 atoms, 18 k-points): 5.6 min on 16 vCPUs (Intel Xeon).", "Our DFT code, DD-RSH-CAM's screened stand-in single point with band energies (42 atoms, 18 k-points, bands at 4 k-points): 7.4 min on 16 vCPUs (Intel Xeon).", "Our DFT code, r²SCAN single point, 2 runs (42 atoms): 9 s (24 k-points) and 18 s (100 k-points) on 16 vCPUs (AMD EPYC).", "Our DFT code, r²SCAN single point with band energies, 2 runs (42 atoms, 24 k-points): 18 s (bands at 67 k-points) and 22 s (bands at 110 k-points) on 16 vCPUs (AMD EPYC).", "Our DFT code, HSE06 single point with band energies (42 atoms, 18 k-points, bands at 4 k-points): 4.5 min on 16 vCPUs (Intel Xeon).", "Our DFT code, r²SCAN single point with band energies (42 atoms, 50 k-points, bands at 4 k-points): 30 s on 16 vCPUs (Intel Xeon).", "Our DFT code, r²SCAN DFPT Γ-point phonons, permittivity and Born charges with their ground state (42 atoms, 24 k-points, further k-points of its own for the field's response): 4.9 min on 16 vCPUs (Intel Xeon).", "pydefect, finite-size charge corrections, 12 runs: 2 to 3 s each on 4 vCPUs (AMD EPYC), summing to 31 s.", "Its runs, timed or not, include those on the perfect crystal, and the semilocal search for the defect's structures."]}}